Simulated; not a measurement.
{"formula": "LuNi2SiH", "space_group": "Cmcm", "property": "optical response and colour of a metal", "method": {"name": "r²SCAN", "program": "dft", "known_error": "In our tests on 21 metals, its reflectance near 633 nm missed the measured one by 4 percentage points in the median, but by 19 to 28 in copper, TiN and AuAl₂, and in an earlier test by 38 in VN."}, "notes": ["The spectrum is that of independent particles, without local fields or spin–orbit coupling. The free electrons' damping isn't calculated, but taken as 0.1 eV. The transitions between bands are smeared by 0.1 eV, and their lifetimes, which would smooth peaks and dips, are left out.", "A reflectance is a flat surface's at normal incidence, and the colour is that of its mirror reflection in daylight. They and ε are means over polarisations. The film is free-standing and has that mean ε, and the sunlight is AM1.5G. The sphere is far smaller than the wavelength, and a value for a range is a mean over photon energy.", "The lowest plasmon is taken as the first energy at which ε₁ rises through zero with an ε₂ under 2, or under 5 if that zero is sharp. The strongest peak of energy loss can lie far higher. Over 8 eV ε₁ often grazes zero, so the plasmon can be many eV wide, and another zero could have counted. Its energy hasn't been tested against measurement."], "values": {"unscreened_plasma_energy_of_free_electrons_eV": 4.0, "least_unscreened_plasma_energy_over_polarisations_eV": 3.0, "polarisation_of_plasmon_and_onset": "along a", "lowest_plasmon_eV": 17.64, "interband_onset_eV": null, "reflectance_percent": {"450 nm": 41, "550 nm": 44, "633 nm": 46, "650 nm": 47}, "permittivity_at_633_nm": {"ε1": 3.3, "ε2": 15}, "interband_ε2": {"0.5 eV": 17, "0.75 eV": 11, "1 eV": 12, "1.25 eV": 17, "1.5 eV": 16, "2 eV": 15, "3 eV": 12, "5 eV": 7.1}, "colour_CIELAB": {"L*": 72, "a*": 0, "b*": 3, "C*": 3}, "sunlight_absorbed_by_an_opaque_piece_percent": 52, "daylight_through_a_10_nm_film_percent": 31, "width_of_hyperbolic_range_eV": 0.0, "absorption_of_a_small_sphere_in_water_um2_per_um3": {"400 to 700 nm": 16, "700 to 1350 nm": 7.0}, "mean_interband_ε2_from_800_to_2500_nm": 14}, "structure": {"cell": {"a": 3.67, "b": 9.913, "c": 6.587}, "sites": [["Lu", "4c", 0, 0.4392, 0.25], ["Ni", "8f", 0, 0.164, 0.057], ["Si", "4c", 0, 0.7222, 0.25], ["H", "4a", 0, 0, 0]], "relaxed_in": "r²SCAN", "starting_structure": "a guess, made by putting other elements into another crystal's structure, and relaxing or resizing it with learned potentials"}, "ground_state": {"method": "r²SCAN", "program": "dft", "energy_above_hull_meV_per_atom": 0, "magnetic_order": "none"}, "notes_on_the_results": {"notes": ["The free electrons' plasma energy is 4.00 eV (4.9 along a, 3.0 along b and 3.9 along c). The plasmon is given for light polarised along a, where the crystal conducts best. That polarisation's ε₁ first rises through zero at 1.24 eV, but with an ε₂ of 8.7 that is too damped to count as a plasmon. The lowest zero that is sharp, or has little loss, is the plasmon at 17.64 eV.", "Up to 8 eV, the mean ε₂ of the transitions between bands has local peaks of 17 at 1.7 eV and 8.6 at 5.8 eV. For light polarised along a, the ε₂ of the transitions between bands is already over 1 at 0.3 eV, the lowest energy that is looked at, so no onset is given. A clear window, in which it stays under 1 just above the plasmon, is looked for only where the plasmon lies under 5 eV.", "At 633 nm, depending on the polarisation, it reflects 40% along a, 50% along b and 48% along c, a contrast of 9 points by the unrounded values.", "The absorption of a small sphere of it in water has no strong, clear peak between 0.5 and 5 eV, but rises to 43 μm² per μm³ by 5 eV. The sphere's plasmon needs ε₁ near −3.5 and a small ε₂.", "From 6.38 eV to 7.16 eV, ε₁ is negative for one polarisation and positive for another, and that is the widest of several such stretches. But to count as hyperbolic it has to be larger in size than ε₂ in both, and no such range is 0.05 eV wide. Within that stretch it comes nearest at 6.52 eV, where ε is 1.4 + 6.1i along a, −0.50 + 7.0i along b and 0.37 + 6.9i along c."]}, "run_times": {"this_property": ["r²SCAN single point with independent-particle optics (10 atoms, 540 k-points, 270-point k-mesh for the optics, 136 bands, k·p interpolation between the k-points): 2.0 min on 4 vCPUs (Intel Xeon)."]}}